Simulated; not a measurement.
{"property": "capture of carriers at a defect's level", "host": "Hf₀.₅Zr₀.₅O₂ in hafnia's polar orthorhombic form, with Hf and Zr in alternate (001) planes", "formula": "HfZrO4", "space_group": "Pc", "defect": "Al on a site of Hf next to C on a site of O", "symbol": "Al_Hf–C_O", "level": "(-2/-3)", "lies_on": "site 4 of O's 4 kinds (2 Hf and 2 Zr at a mean 2.19 Å in the crystal)", "series": ["Capture at the levels of Al_Hf–C_O in Hf₀.₅Zr₀.₅O₂ in hafnia's polar orthorhombic form, with Hf and Zr in alternate (001) planes", "Capture at the (-2/-3) level of Al_Hf in Hf₀.₅Zr₀.₅O₂ in hafnia's polar orthorhombic form, with Hf and Zr in alternate (001) planes, alone and with a neighbouring defect", "Capture at the (-2/-3) level of C_O in Hf₀.₅Zr₀.₅O₂ in hafnia's polar orthorhombic form, with Hf and Zr in alternate (001) planes, alone and with a neighbouring defect"], "method": "Every value is calculated by DFT, and not measured, in our plane-wave PAW DFT code. Each is under its method's name: the screened hybrid HSE06; DD-r²SCAN, which is r²SCAN with a share of 1/ε∞ = 0.205 of unscreened exact exchange; the middle-range hybrid HISS; or plain r²SCAN, whose gap is too narrow. The cell has 144 sites, on r²SCAN's lattice, with one mean-value k-point and smooth cutoffs centred on 510 eV (HSE06 and HISS) and 540 eV (DD-r²SCAN and r²SCAN). Each charge's start came from a search of many sites, shapes and spins in r²SCAN and HSE06, on an earlier build. HSE06 relaxed those starts. To find two states that a downhill path joins, one charge's structure is then given the other charge and relaxed. Each method relaxed both states at those spins, and followed each along the line through the minima, with closed shells kept unpolarised. Lower electronic states were searched for at both minima's structures, and not at the other points. The points take a looser SCF tolerance than the default, which moved a test's energy by under 0.2 meV. Where the carrier leaves its orbital on the defect, the difference of the two curves is extended as a straight line. Levels have Kumagai and Oba's correction (Phys. Rev. B 89, 195205), and count from that method's own band edges. The ions beyond the cell are added, as a second vibration that a point charge displaces, to the relaxation energies, Huang–Rhys factors, light, barriers and cross-sections. Cross-sections follow Alkauskas, Yan and Van de Walle (Phys. Rev. B 90, 075202), on each method's anharmonic curves. All take HSE06's electron–phonon coupling with the bands within 26 meV of the edge, uncorrected for the cell's charge, and a point charge's Sommerfeld factor at HSE06's harmonic mean mass. That analysis is by our own code. There is no spin–orbit coupling, dispersion term, vibrational entropy or narrowing of the gap by vibrations.", "lab_check": {"result": "This kind missed most of the marks that were set before it was compared with measurements. Only its levels passed. The figures are HSE06's, mostly for Si, Ge and GaN, and no gate oxide or silicon nitride was checked.", "levels": "Passed in HSE06 and DD-r²SCAN, and missed in the other two. 55 of 57 were found, and missed by 0.13 eV on average (10% of the gap), and by up to 0.67. DD-r²SCAN's missed by 0.13, HISS's by 0.18 and r²SCAN's by 0.28. Differences within a host missed by 0.14 eV, which is 90% of their mean size, though those over 0.2 eV had the right sign in 93% of pairs. The only three in oxides (Ga₂O₃ and ZnO) were all about 0.4 eV too shallow (34 to 71% of their depth). HSE06's gaps of GaN and AlN are 8% too narrow, and the other hybrids' 5 to 16% too wide. Oxides' gaps may be further off.", "relaxation_energies": "Missed. 20 were too large by 0.17 eV on average (53% of the measured mean), as an offset and not a factor, and the other hybrids' were larger still. In GaN about 0.07 eV of that comes from how the measured ones are defined. Changes within a host were good to 28%, and those over 0.1 eV had the right sign in 96% of pairs. Ten phonon energies were 37% too low, largely as they leave out the ions beyond the cell.", "light": "Missed. All 16 energies were too low, by 0.45 eV on average (17%; DD-r²SCAN's missed by 12% and HISS's by 11%) and by up to 1.3 in ZnO, though changes over 0.2 eV within a host all had the right sign. Ten widths in GaN were within 11% on average, but their order was unreliable.", "cross_sections": "Missed badly. 30 of 44 got a value. The 16 that release under three times their relaxation energy were off by a median factor of 10, and by up to 10⁵. The other 14 were off by a median factor of about 6,000, and by up to 10¹⁰ or more, nearly all too low, as were all 7 at attractive centres.", "barriers": "Missed. The cross-sections' own had a value for only 11, which missed by 0.02 eV on average, or as much as their size. Of the 16 classical barriers on the curves, 8 were under 0.1 eV, and the rest were 0.12 to 2.3 eV. So a high barrier or a small cross-section here doesn't show that the real capture is slow."}, "known_error": "A random sample, of 69 levels of 25 defects, was repeated in HSE06 in a cell about twice as large, at one k-point. In gaps over 2 eV the levels moved by 0.3% of the gap on average, the relaxation energies by 1.5% of their mean and the barriers by 5% of theirs. In narrower gaps those were 1.3%, 7% and 27%, the last mostly in a few cases. Cross-sections typically moved under twofold, but at worst by over 10⁵ (in Ge). By the later, fuller set of those repeats, about one in nine distances between the minima, and one in seven Huang–Rhys factors, moved by 10% or more. Searching 26 crossings in all coordinates changed their barriers by about 20% of their mean, and lowered 5 by over 0.1 eV. In a small cell, VASP's HSE06 repeated 172 sums of the two relaxation energies to 0.3% of their mean in the wider gaps, and to 0.5% in the narrower. In one more it ended in another electronic state, and was 55% higher. A barrier that rests on an extended curve is rough. Searching 61 defects again, with three times the random moves, found a lower state at 7 of their 183 stable charges (4%).", "definitions": "Q is the mass-weighted distance along the straight line from the higher charge's minimum (x = 0) to the lower's (x = 1). A charge's relaxation energy is its energy at the other's structure above its own minimum. Its phonon energy is from the cell's curvature along Q about that minimum, and its Huang–Rhys factor counts the phonons in its relaxation. A barrier on the curves is the least classical energy at which the two states meet, with the carrier at its band's edge. Tunnelling or a crossing off the line can make a real activation energy far lower, and a repulsive centre's field adds to it. Marcus's is (released − λ)²/4λ, for the mean relaxation energy λ, where the two are within twofold. A capture is inverted if it releases more than the final charge's relaxation energy. Light's energies are vertical ones, between the level and that band's edge. They're given where they lie in the gap and both charges keep the carrier on the defect, and don't show that it glows. A width is at half height, for a Gaussian. It takes one vibration along the line for all those in the cell, and so is narrower than they would give wherever soft and stiff ones both take part. A cross-section is for direct capture by many phonons alone, into one final structure, and is the coefficient over √(3kT/m), with the density-of-states mass. It leaves out capture through excited or hydrogen-like states, other vibrations, Auger capture and light, so a real one can be far larger. The carrier is taken to be in its band, though many oxides trap holes by themselves. A host's atom between the sites, with an empty site beside it, has sometimes just swung aside by about 1 Å, with its bonds whole. A small v is a vacancy.", "notes_with_values_in_HSE06_unless_they_name_another_method": ["In this host HSE06 traps a hole with no defect, about 0.35 eV from its band's edge. So a defect binds one only by as much as its level is deeper than that.", "Some of these results are doubtful; see the notes after them."], "band_gap_eV": {"HSE06": 5.62, "DD-r²SCAN": 6.33, "HISS": 6.49, "r²SCAN": 4.47}, "level_above_valence_band_eV": {"HSE06": 3.43, "DD-r²SCAN": 3.91, "HISS": 4.19, "r²SCAN": 2.71}, "distance_between_the_minima_u½Å": {"HSE06": 2.5, "DD-r²SCAN": 2.51, "HISS": 2.49, "r²SCAN": 2.44}, "longest_move_of_an_atom_Å": {"HSE06": 0.1, "DD-r²SCAN": 0.11, "HISS": 0.11, "r²SCAN": 0.1}, "part_of_each_relaxation_energy_from_ions_beyond_the_cell_eV": 0.29, "states": [{"charge": -2, "net_spin_μB": 1, "structure_in_HSE06": "One Al lies 0.46 Å from a 7-fold site of Hf, with 4 O at 1.84 to 2.36 Å and 1 C at 2.00 Å. Those two atoms are 2.00 Å apart.", "relaxation_energy_eV": {"HSE06": 1.05, "DD-r²SCAN": 1.07, "HISS": 1.13, "r²SCAN": 0.98}, "phonon_energy_meV": {"HSE06": 32, "DD-r²SCAN": 32, "HISS": 33, "r²SCAN": 31}, "Huang_Rhys_factor": {"HSE06": 28.0, "DD-r²SCAN": 28.0, "HISS": 29.0, "r²SCAN": 26.0}}, {"charge": -3, "net_spin_μB": 0, "structure_in_HSE06": "One Al lies 0.44 Å from a 7-fold site of Hf, with 4 O at 1.84 to 2.22 Å and 1 C at 2.00 Å. One C lies on a 4-fold site of O, with 1 Al at 2.00 Å, 2 Zr at 2.12 to 2.16 Å, 1 Hf at 2.16 Å and 4 O at 2.69 to 2.73 Å. Those two atoms are 2.00 Å apart.", "relaxation_energy_eV": {"HSE06": 1.04, "DD-r²SCAN": 1.07, "HISS": 1.12, "r²SCAN": 0.97}, "phonon_energy_meV": {"HSE06": 33, "DD-r²SCAN": 33, "HISS": 35, "r²SCAN": 32}, "Huang_Rhys_factor": {"HSE06": 26.0, "DD-r²SCAN": 27.0, "HISS": 27.0, "r²SCAN": 25.0}}], "electron_capture": {"reaction": "Al_Hf–C_O(-2) + e⁻ → Al_Hf–C_O(-3)", "centre": "repulsive", "energy_released_eV": {"HSE06": 2.19, "DD-r²SCAN": 2.42, "HISS": 2.3, "r²SCAN": 1.76}, "Marcus's_barrier_eV": {"HSE06": 0.31, "DD-r²SCAN": 0.43, "HISS": 0.31, "r²SCAN": 0.16}, "emitted_light_eV": {"HSE06": 1.15, "DD-r²SCAN": 1.36, "HISS": 1.19, "r²SCAN": 0.79}, "its_width_at_0_K_eV": {"HSE06": 0.51, "DD-r²SCAN": 0.51, "HISS": 0.53, "r²SCAN": 0.49}, "absorbed_light_that_frees_the_carrier_eV": {"HSE06": 3.24, "DD-r²SCAN": 3.5, "HISS": 3.43, "r²SCAN": 2.74}, "direct_multiphonon_cross_section_at_300_K_cm²": {"HSE06": 1.1e-21, "DD-r²SCAN": 7.9e-23, "HISS": 1e-21, "r²SCAN": 4.6e-20}, "its_range_among_the_hybrids_in_decades": 1.1, "in_HSE06": {"coupling_eV_per_u½Å": 0.019, "coupling_taken_at": "Al_Hf–C_O(-3)", "Sommerfeld_factor_at_300_K": 0.0004, "coefficient_at_300_K_cm³_per_s": 1e-14, "cross_section_cm²": {"150 K": 2.2e-23, "450 K": 1.5e-20}, "its_activation_energy_near_300_K_eV": 0.16}}, "hole_capture": {"reaction": "Al_Hf–C_O(-3) + h⁺ → Al_Hf–C_O(-2)", "centre": "attractive", "energy_released_eV": {"HSE06": 3.43, "DD-r²SCAN": 3.91, "HISS": 4.19, "r²SCAN": 2.71}, "barrier_rests_on_an_extended_curve_in": "HSE06, DD-r²SCAN, HISS and r²SCAN", "Marcus's_barrier_eV": {"HSE06": 1.36, "DD-r²SCAN": 1.88, "HISS": 2.1, "r²SCAN": 0.77}, "emitted_light_eV": {"HSE06": 2.38, "DD-r²SCAN": 2.83, "HISS": 3.06, "r²SCAN": 1.73}, "its_width_at_0_K_eV": {"HSE06": 0.51, "DD-r²SCAN": 0.52, "HISS": 0.54, "r²SCAN": 0.5}, "absorbed_light_that_frees_the_carrier_eV": {"HSE06": 4.47, "DD-r²SCAN": 4.98, "HISS": 5.31, "r²SCAN": 3.68}, "doubts_on_the_cross_section": "In HSE06 the capture releases over three times its relaxation energy, where one vibration gives far too little, and other routes usually take over. An attractive centre often captures much faster through its hydrogen-like states.", "direct_multiphonon_cross_section_at_300_K_cm²": {"HSE06": "under 1e-24", "DD-r²SCAN": "under 1e-24", "HISS": "under 1e-24", "r²SCAN": 2.3e-22}, "in_HSE06": {"coupling_eV_per_u½Å": 0.0033, "coupling_taken_at": "Al_Hf–C_O(-2)", "Sommerfeld_factor_at_300_K": 27.0}}, "agreement_between_methods": {"the_level_lies": {"in the gap's upper half": "HSE06, DD-r²SCAN, HISS and r²SCAN"}, "the_lower_barrier_on_the_curves_is": {"the electron's": "HSE06, DD-r²SCAN, HISS and r²SCAN"}, "the_electron's_capture_is": {"inverted": "HSE06, DD-r²SCAN, HISS and r²SCAN"}, "the_hole's_capture_is": {"inverted": "HSE06, DD-r²SCAN, HISS and r²SCAN"}, "range_of_λ_among_the_hybrids_as_percent_of_its_mean": 7}, "atoms_in_HSE06": {"orbital_that_takes_the_carrier": "By Löwdin's projections at x = 0.5 and one k-point, which can make like atoms differ, it has 52% on C1 (mostly p), 13% on Zr1 (mostly d), 8% on Zr2 (mostly d) and 7% on Hf1 (mostly d), and 2% on the half of the atoms that is furthest from the defect.", "bonds_and_near_distances_that_change_most_Å_from_-2_to_-3": ["Zr2–C1 2.307 → 2.160", "O4–Al1 2.357 → 2.215", "Zr1–C1 2.246 → 2.125", "Hf1–C1 2.267 → 2.161", "Hf1–O8 2.086 → 2.185", "Zr2–O9 2.265 → 2.349"], "columns": "atom | place at x = 0, in Å from the defect's middle | move to x = 1, in Å | moments at x = 0 and 1, in μB | Bader charges likewise", "nearest_atoms": ["Al1 | 0.70 0.59 -0.40 | -0.03 -0.08 0.06 | 0.03 0.00 | 2.52 2.52", "C1 | -0.70 -0.59 0.40 | -0.05 -0.06 0.07 | 0.54 0.00 | -1.71 -2.05", "O1 | 1.18 1.32 1.21 | 0.02 0.03 0.00 | 0.01 0.00 | -1.48 -1.48", "O2 | -0.26 1.89 -1.31 | -0.01 -0.04 0.01 | 0.00 0.00 | -1.49 -1.49", "O3 | 2.26 1.19 -1.30 | -0.01 -0.02 -0.01 | 0.00 0.00 | -1.49 -1.47", "Zr1 | 0.29 -2.07 1.77 | -0.06 0.06 0.01 | 0.11 0.00 | 2.60 2.52", "Hf1 | -2.02 -2.12 -0.62 | 0.05 0.08 0.00 | 0.09 0.00 | 2.68 2.64", "Zr2 | -2.35 0.22 1.79 | 0.08 -0.06 -0.02 | 0.05 0.00 | 2.62 2.54", "O4 | 1.97 -1.10 0.65 | -0.01 0.07 -0.04 | 0.00 0.00 | -1.39 -1.41", "O5 | -1.14 -0.95 -2.06 | -0.01 -0.02 -0.10 | 0.06 0.00 | -1.32 -1.34", "O6 | 1.73 -1.25 -1.97 | -0.01 -0.02 -0.02 | 0.00 0.00 | -1.39 -1.39", "O7 | -0.96 -0.75 3.09 | -0.01 -0.02 0.10 | 0.03 0.00 | -1.39 -1.39", "O8 | -2.94 -3.83 -1.39 | -0.01 -0.01 -0.01 | 0.01 0.00 | -1.38 -1.39", "O9 | -2.92 1.24 3.73 | 0.00 0.00 0.03 | 0.00 0.00 | -1.39 -1.38"]}, "curves_in_HSE06": {"columns": "x | Q in u½Å | the cell's energy in eV above its own minimum, of Al_Hf–C_O(-2) | of Al_Hf–C_O(-3). Brackets mark a point that the curve leaves out, as one charge's electrons are changing their state there or before it, and a dash one that wasn't obtained.", "points": ["-1.89 | -4.72 | 2.595 | (5.301)", "-1.38 | -3.45 | 1.398 | 3.866", "-0.90 | -2.25 | 0.598 | 2.574", "-0.43 | -1.08 | 0.138 | 1.510", "0.00 | 0.00 | 0.000 | 0.758", "0.25 | 0.63 | 0.047 | 0.433", "0.50 | 1.25 | 0.188 | 0.196", "0.75 | 1.88 | 0.426 | 0.050", "1.00 | 2.50 | 0.762 | 0.000", "1.42 | 3.55 | 1.553 | 0.148", "1.84 | 4.61 | (2.608) | 0.612", "2.26 | 5.65 | – | 1.414", "2.68 | 6.71 | – | 2.616"]}, "host_crystal": {"primitive_cell_Å": ["0.0000 5.0511 0.0000", "-0.0077 0.0000 5.0781", "5.2654 0.0000 -0.0080"], "supercell_matrix": [[-2, 1, -1], [1, -2, -1], [-1, -2, 1]], "nearest_image_Å": 12.5, "means_over_directions_in_r²SCAN": {"optical_permittivity": 4.88, "static_permittivity": 23.6, "mean_longitudinal_optical_phonon_meV": 83}, "masses_of_one_band_and_valley_in_HSE06": {"electron": {"density_of_states": 1.8, "harmonic_mean": 1.8}, "hole": {"density_of_states": 2.5, "harmonic_mean": 1.7}}}, "notes_on_the_results": {"notes_with_values_in_HSE06_unless_they_name_another_method": ["Al_Hf–C_O(-2) is never the lowest charge (a negative U), by at least 0.14 eV: 0 and -3 are equal at 3.58 eV from the valence band's edge, though their lowest states and its own aren't all on one kind of site.", "In the search for starts this pair at -3 lay above its separated parts at every Fermi level, so there it isn't bound, and would last only while they can't move."]}, "run_times": ["HSE06 relaxation and search for lower electronic states in our DFT code, 3 runs (144 atoms): 31 to 46 s each on one H100.", "HSE06 in our DFT code: both charges' relaxations, the points of both curves, and the searches for lower electronic states (144 atoms): 239 s on one H100.", "HSE06 relaxation of the perfect supercell, and band edges in the primitive cell, in our DFT code (144 atoms): 24 s on one H200.", "HSE06 electron–phonon couplings with the band edges in our DFT code (144 atoms): 145 s on one H100.", "DD-r²SCAN in our DFT code: both charges' relaxations, the points of both curves, and the searches for lower electronic states (144 atoms): 296 s on one H100.", "DD-r²SCAN relaxation of the perfect supercell, and band edges in the primitive cell, in our DFT code (144 atoms): 24 s on one H200.", "HISS in our DFT code: both charges' relaxations, the points of both curves, and the searches for lower electronic states (144 atoms): 315 s on one H100.", "HISS relaxation of the perfect supercell, and band edges in the primitive cell, in our DFT code (144 atoms): 34 s on one H200.", "r²SCAN in our DFT code: both charges' relaxations, the points of both curves, and the searches for lower electronic states (144 atoms): 1,411 s on 32 vCPUs (AMD EPYC 9755).", "r²SCAN relaxation of the perfect supercell, and band edges in the primitive cell, in our DFT code (144 atoms): 17 s on 32 vCPUs (AMD EPYC)."]}